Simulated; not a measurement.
{"formula": "Sr2Eu2SbAsO", "space_group": "I4mm", "property": "magnetic ground state among collinear orders", "method": {"name": "r²SCAN+rVV10", "program": "dft", "known_error": "On compounds whose moments are Eu's in our tests, it told rightly whether a magnet has a net moment or is an antiferromagnet in 40 of 65, gave a net moment to 25 of the 51 antiferromagnets, and gave moments to all 6 that have no magnetic order. Its competing phases and elements may have used any of our builds. Put on one zero, their energies agreed within 0.13 meV per atom in nine of ten, but about one magnetic run in fifty ended in another state."}, "notes": ["The moments are spins alone, and a site's is that within a sphere whose radius is about 0.4 of its atom's shortest bond.", "The values with spin–orbit coupling rest on a further run, with no atom moved and the spins started along c. All the others leave it out.", "The polarisation is averaged over about 0.1 eV.", "r²SCAN can make the volume of a compound of divalent Eu 5% too small."], "caution": "Some of these results are doubtful; see the notes after them.", "values": {"magnetic_order": "ferromagnetic", "kind_of_order_is_decided_in_this_method": false, "net_moment_μB_per_formula_unit": 14.0, "magnetisation_T": 0.84, "site_moments_μB": {"Eu": 6.63, "Sb": -0.05, "As": -0.06, "O": -0.08}, "spin_polarisation_at_fermi_level_percent": 93, "with_spin_orbit": {"sizes_of_spin_moments_μB": {"Eu": 6.59}, "net_spin_moment_μB_per_formula_unit": 13.96}, "without_it_on_the_same_k_points": {"sizes_of_spin_moments_μB": {"Eu": 6.63}, "net_spin_moment_μB_per_formula_unit": 14.0}, "list_of_orders": [{"order": "parallel spins", "energy_meV_per_magnetic_atom": 0}, {"order": "spins opposed in none of the Eu–Eu pairs at 3.40 Å, none at 4.80 Å and all at 8.43 Å", "energy_meV_per_magnetic_atom": 0.4}, {"order": "spins opposed in 1/4 of the Eu–Eu pairs at 3.40 Å, half at 4.80 Å and none at 8.43 Å", "energy_meV_per_magnetic_atom": 26}, {"order": "spins opposed in half of the Eu–Eu pairs at 3.40 Å, half at 4.80 Å and half at 8.43 Å", "energy_meV_per_magnetic_atom": 42}, {"order": "spins opposed in half of the Eu–Eu pairs at 3.40 Å, all at 4.80 Å and none at 8.43 Å", "energy_meV_per_magnetic_atom": 43}]}, "structure": {"cell": {"a": 4.802, "c": 16.86}, "sites": [["Sr", "2a", 0, 0, 0], ["Sr", "2a", 0, 0, 0.3472], ["Eu", "4b", 0, 0.5, 0.1618], ["Sb", "2a", 0, 0, 0.8022], ["As", "2a", 0, 0, 0.535], ["O", "2a", 0, 0, 0.1507]], "relaxed_in": "r²SCAN+rVV10", "starting_structure": "a calculated one from the Open Quantum Materials Database"}, "ground_state": {"method": "r²SCAN+rVV10", "program": "dft", "energy_above_hull_meV_per_atom": 3}, "notes_on_the_results": {"notes": ["By their coarse meshes of k-points, the list's energies can be several meV off.", "The magnetic order is undecided, since the lowest states are too close to rank with confidence. One of them has opposed spins and no net moment, and the values are for another. The pairs that O bridges at over 140° are Eu–O–Eu at 4.80 Å (171°).", "This is the lowest state found from nine collinear starts. The list's distances and energies, per Eu, are from rougher runs with fewer k-points, on the structure relaxed from parallel spins. With the full k-points, and relaxed only where that promised a gain, the best other state lies 0.4 meV per Eu higher. The list leaves out further states, from +43 up.", "The minority spin has a gap of 1.44 eV, with the Fermi level within 0.05 eV of its upper edge. r²SCAN puts europium's filled 4f states too high, which often closes a gap, and then makes its magnetic order and spin polarisation unreliable. In that functional the crystal's electrons nearly fill whole bands, so the real one may well be a semiconductor.", "Spin–orbit coupling takes the ground state's density of states at the Fermi level from 0.07 to 0.47 per eV per atom.", "r²SCAN+rVV10 can choose the wrong magnetic order in a metal."]}}